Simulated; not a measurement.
{"formula": "SrLa3MgAlO8", "space_group": "Amm2", "property": "Pockels effect", "method": {"name": "r²SCAN perturbation theory for χ⁽²⁾, the Raman tensors, the Born charges and the vibrations at Γ, in a clamped cell at 0 K and at low optical frequency", "program": "The DFT code, with our own scripts for combining those by Veithen, Gonze and Ghosez's formula", "known_error": "In our tests on ten bulk crystals with gaps over 1.5 eV in r²SCAN, a main entry was typically 16% from the measured one and 0.6 to 1.3 times it, but three or four times off against films of AlN and GaN, and other entries were rougher."}, "notes": ["r is in Voigt's notation, with x, y and z along a, b and c. Symmetry gives the entries that aren't listed, and all change sign in the inverted crystal.", "Each largest value is over all polarisations of the light and directions of the field. The field's sense, which isn't given, is the one that makes r positive, and its parts' signs follow that.", "A field E changes the refractive index n by −n³rE/2.", "The remaining notes are on the crystal's structure and ground state.", "The gap in r²SCAN is typically 20 to 30% too narrow, by our tests."], "structure": {"cell": {"a": 5.396, "b": 5.415, "c": 12.601}, "sites": [["Sr", "2a", 0, 0, 0], ["La", "2a", 0, 0, 0.2799], ["La", "2b", 0.5, 0, 0.5041], ["La", "2b", 0.5, 0, 0.7825], ["Mg", "2b", 0.5, 0, 0.1374], ["Al", "2a", 0, 0, 0.6434], ["O", "2a", 0, 0, 0.4734], ["O", "2a", 0, 0, 0.8037], ["O", "2b", 0.5, 0, 0.3171], ["O", "2b", 0.5, 0, 0.968], ["O", "8f", 0.2435, 0.2397, 0.6443]], "relaxed_in": "r²SCAN", "starting_structure": "a calculated one from the Materials Project"}, "values": {"largest_r_pm_per_V": 3.78, "largest_n3r_pm_per_V": 33.5, "largest_n3r_over_the_permittivity_along_the_field_pm_per_V": 0.92, "of_the_largest_r": {"light_polarised": "at θ = 45° from z and φ = 90° from x", "field": "along b", "electrons_part_pm_per_V": 0.46, "ions_part_pm_per_V": 3.32, "clamped_permittivity_along_the_field": 38.6, "vibrations_that_give_most": [{"frequency_cm-1": 76, "part_pm_per_V": 2.4, "kinetic_energy": "73% on La and 27% on O"}, {"frequency_cm-1": 97, "part_pm_per_V": 0.63, "kinetic_energy": "72% on La and 24% on O"}]}, "of_the_largest_n3r_over_the_permittivity": {"light_polarised": "along c", "field": "along c", "refractive_index": 2.102, "r_pm_per_V": 2.8, "electrons_part_pm_per_V": 0.4, "ions_part_pm_per_V": 2.4, "clamped_permittivity_along_the_field": 28.2, "vibrations_that_give_most": [{"frequency_cm-1": 208, "part_pm_per_V": 2.01, "kinetic_energy": "40% on O, 28% on Al, 21% on La and 11% on Sr"}, {"frequency_cm-1": 225, "part_pm_per_V": 0.4, "kinetic_energy": "54% on O, 22% on Sr and 15% on La"}]}, "r_pm_per_V": {"r42": 3.78, "r33": -2.79, "r23": 2.78, "r13": 1.77, "r51": 0.15}, "electrons_parts_pm_per_V": {"r42": 0.46, "r33": -0.4, "r23": 0.49, "r13": 0.25, "r51": 0.24}, "ions_parts_pm_per_V": {"r42": 3.32, "r33": -2.4, "r23": 2.29, "r13": 1.51, "r51": -0.09}, "refractive_indices_for_light_polarised": {"along a": 2.045, "along b": 2.037, "along c": 2.102}}, "ground_state": {"method": "r²SCAN", "program": "dft", "energy_above_hull_meV_per_atom": 5, "magnetic_order": "none"}, "notes_on_the_results": {"notes": ["The electrons' response keeps r²SCAN's own gap, which is about 3.3 eV on its k-mesh, though a mesh can miss the band edges. The cell is clamped, as above its acoustic resonances, so the part that a piezoelectric strain adds is left out.", "The product n³r is largest for about the same light and field as r."]}, "run_times": {"this_property": ["r²SCAN DFPT Raman tensors and χ⁽²⁾ with their ground state (14 atoms, 3×3×3 k-mesh, 4×4×4 k-mesh for the density and further k-points of its own for the field's response): 67 s on 16 vCPUs (Intel Xeon).", "r²SCAN DFPT Γ-point phonons, permittivity and Born charges with their ground state (14 atoms, 75 k-points, further k-points of its own for the field's response): 3.6 min on 4 vCPUs (AMD EPYC 7R32).", "r²SCAN DFPT Γ-point phonons with their ground state (14 atoms, 200 k-points): 1.7 min on 4 vCPUs (AMD EPYC 9R45).", "Together these used 39 vCPU-minutes."]}}